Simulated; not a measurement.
{"formula": "K2Hg3Ge2S8", "space_group": "C2", "property": "spin–orbit splittings at the band edges", "method": {"name": "r²SCAN with spin–orbit coupling", "program": "dft", "known_error": "In our tests on 11 semiconductors with no atom heavier than tellurium, r²SCAN's split-off energies were typically 5% under the measured ones (in Carrier and Wei, arXiv:cond-mat/0403409), while its gaps are usually too narrow, and its spin splittings have had only one test against measurement (Sakano et al., arXiv:1205.3005)."}, "notes": ["The bands, and so the gap, were made self-consistent with spin–orbit coupling, with no atom moved.", "Coordinates of k are in the reciprocal axes of the conventional cell.", "The remaining notes are on the crystal's structure and ground state.", "The gap in r²SCAN+rVV10 is typically 20 to 30% too narrow, by our tests."], "values": {"r²SCAN_gap_without_the_coupling_eV": 1.76, "r²SCAN_gap_with_the_coupling_eV": 1.75, "valence_top_at": "near k = (0.96, 0, −0.02)", "conduction_bottom_at": "Γ", "valence_spin_splitting_meV": 9, "valence_spin_splitting_coefficient_α_eV_Å": 0.15, "conduction_spin_splitting_meV": 0, "conduction_spin_splitting_coefficient_α_eV_Å": 0.06}, "measured": ["Measured: band gap 2.7 eV.", "Measured: optical gap 2.7 eV (at an unstated temperature)."], "structure": {"cell": {"a": 9.722, "b": 8.187, "c": 9.668, "beta": 93.86}, "sites": [["K", "4c", 0.2244, 0, 0.737], ["Hg", "2a", 0, 0.324, 0], ["Hg", "2a", 0, 0.8099, 0], ["Hg", "2b", 0, 0.6384, 0.5], ["Ge", "4c", 0.235, 0.4973, 0.7664], ["S", "4c", 0.0411, 0.3506, 0.7548], ["S", "4c", 0.0761, 0.8428, 0.2424], ["S", "4c", 0.2374, 0.6429, 0.5698], ["S", "4c", 0.2503, 0.1453, 0.0466]], "relaxed_in": "r²SCAN+rVV10", "starting_structure": "a measured one from the Crystallography Open Database"}, "ground_state": {"method": "r²SCAN+rVV10", "program": "dft", "energy_above_hull_meV_per_atom": 0, "magnetic_order": "none"}, "notes_on_the_results": {"notes": ["Without the coupling, neither edge is a threefold level that lies clear of the other bands, so no split-off energy is given.", "Spins at the valence edge: the band's two branches lie 8.8 meV apart. The edge lies 0.031 Å⁻¹ from the zone-boundary point k = (1, 0, 0), where time reversal makes them meet, and under 1 meV higher than the band there. Near that point they part by 2αk, with a linear coefficient α of 0.15 eV Å roughly along [3 0 1] and next to nothing across it. The spins keep mostly to one axis, along [0 0 1]. Their component along it makes up 91% of their squared length, with each direction of k weighted by its splitting squared. Rashba's pattern makes up 22% of the spins' squared length, with the same weights.", "Spins at the conduction edge: the band's two branches lie within 1 meV of each other. Near Γ they part by 2αk, with a linear coefficient α of 0.06 eV Å along [1 0 −3], under 0.05 roughly along [2 0 1], and next to nothing at right angles to both. The spins mix Rashba's pattern with a radial one. Their component along any one axis makes up at most 82% of their squared length, with each direction of k weighted by its splitting squared. Rashba's pattern makes up 83% of the spins' squared length, with the same weights."]}, "run_times": {"this_property": ["r²SCAN single point (15 atoms, 30 k-points): 19 s on 4 vCPUs (AMD EPYC).", "r²SCAN single point (15 atoms, 100 k-points): 13 s on 16 vCPUs (AMD EPYC).", "r²SCAN single point with band energies (15 atoms, 30 k-points, bands at 79 k-points): 19 s on 16 vCPUs (AMD EPYC).", "r²SCAN single point with band energies (15 atoms, 30 k-points, bands at 19 k-points): 41 s on 4 vCPUs (AMD EPYC).", "r²SCAN+SOC single point with band energies (15 atoms, 30 k-points, with a search for the band edges over many further k-points): 71 s on 16 vCPUs (AMD EPYC).", "Together these used 31 vCPU-minutes."]}}